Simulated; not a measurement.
{"formula": "Ir2B3", "space_group": "C2/m", "property": "plasma frequency and Fermi velocity", "method": {"name": "r²SCAN", "program": "The DFT code and BoltzTraP2 26.3.1", "known_error": "In our tests on 28 metals, its plasma frequencies missed the measured ones by 13% in the median and were mostly too high, most of all in the magnets Fe and FeSn, at 1.7 and 2.6 times the measured."}, "notes": ["BoltzTraP2 interpolated the bands from 550 irreducible k-points. The sums over the Fermi surface are at 300 K, without spin–orbit coupling. The plasma frequency is Drude's, unscreened. All electrons are taken to have one mean free path λ, which isn't calculated. Correlations that make electrons heavier are left out."], "values": {"plasma_frequency_eV": 3.77, "rms_fermi_velocity_1e5_m_per_s": 4.28, "resistivity_times_mean_free_path_1e-16_ohm_m2": 15.8, "lowest_plasma_frequency_eV": 3.1, "highest_plasma_frequency_eV": 4.45, "resistivity_times_mean_free_path_along_best_axis_1e-16_ohm_m2": 11.8, "resistivity_times_mean_free_path_along_worst_axis_1e-16_ohm_m2": 21.7}, "structure": {"cell": {"a": 10.423, "b": 3.157, "c": 6.126, "beta": 90.39}, "sites": [["Ir", "4i", 0.1026, 0, 0.1456], ["Ir", "4i", 0.3591, 0, 0.2984], ["B", "4i", 0.1735, 0, 0.4748], ["B", "4i", 0.2628, 0, 0.9287], ["B", "4i", 0.442, 0, 0.6169]], "relaxed_in": "r²SCAN", "starting_structure": "a calculated one from the Materials Project"}, "ground_state": {"method": "r²SCAN", "program": "dft", "energy_above_hull_meV_per_atom": 105, "magnetic_order": "none"}, "notes_on_the_results": {"notes": ["The plasma frequency is 4.45 eV along b, 3.65 at 6° from the normal to the bc plane and 3.10 at 6° from c, with a root mean square of 3.77. On their own k-mesh, these sums have 0.30 states per eV and atom at the Fermi level.", "The resistivity times λ is 11.8 × 10⁻¹⁶ Ω m² along b, 16.8 at 8° from the normal to the bc plane and 21.7 at 8° from c, with a harmonic mean of 15.8.", "The remaining notes are on the crystal's structure and ground state.", "Another structure of this formula, one from Alexandria in space group P6_3/mmc, lies 41 meV per atom below the crystal."]}, "run_times": {"this_property": ["r²SCAN single point with band energies, 3 runs (10 atoms, 540 k-points): from 9 s (bands at 208 k-points) to 10 s (bands at 320 k-points) on 16 vCPUs (AMD EPYC), summing to 29 s.", "BoltzTraP2, band interpolation and Boltzmann transport, 2 runs (10 atoms, 3 bands): 5 s (208 irreducible k-points) and 5 s (550 irreducible k-points) on 4 vCPUs (AMD EPYC).", "Together these used 8.4 vCPU-minutes."]}}